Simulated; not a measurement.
{"formula": "As2Se3", "space_group": "P-1", "property": "orbital make-up of the electronic states", "method": {"name": "r²SCAN+rVV10, with Löwdin's projections of the states", "program": "our DFT code", "known_error": "In our tests on 61 crystals, our DFT code and VASP agreed within 0.05 eV on a centre and 1 point on a share nine times in ten, but another choice of orbitals often changes a share by 10 to 60% of itself, and typically moves a centre by 0.1 eV, or by 0.3 for an early metal's d and 0.7 for a metal's p."}, "notes": ["Our DFT code projects the states on free atoms' orbitals, made orthogonal by Löwdin's method, and our own script averages over energy, so counts and shares are approximate.", "A shell's centre is the mean energy of the middle 80% of its filled states, over all its element's atoms, and its marks are the means around their 10% and 90% points. Its count includes its share of the bonds, so a formally empty shell has one too.", "Energies are from the valence-band top, and states are counted down to −17 eV. A shell may have gaps between its marks, so its centre is a mean and needn't be a level. Weight in a distant band can pull a mark far out, and the centre too.", "The shares of the highest filled and the lowest empty state are means over any states that are degenerate with them. Those within 0.3 eV can differ, since a flatter band nearby can outweigh that state.", "The rest of the states lies in shells that aren't named, such as most elements' outer s, or in no orbital, as between the atoms.", "These states are calculated without spin–orbit coupling, which would split Se 4p.", "The remaining notes are on the crystal's structure and ground state.", "The gap in r²SCAN+rVV10 is typically 20 to 30% too narrow, by our tests."], "values": {"filled_shells": {"As 4s": {"electrons_per_atom": 1.8, "centre_eV": -10.57, "lower_mark_eV": -15.0, "upper_mark_eV": -3.6}, "As 4p": {"electrons_per_atom": 2.9, "centre_eV": null, "lower_mark_eV": null, "upper_mark_eV": -1.5}, "Se 4p": {"electrons_per_atom": 4.3, "centre_eV": -2.67, "lower_mark_eV": -6.5, "upper_mark_eV": -0.7}}, "shares_within_0.3_eV_of_the_valence_band_top_percent": {"Se 4p": 82, "As 4p": 11, "As 4s": 5, "the rest": 2}, "shares_within_0.3_eV_of_the_conduction_band_bottom_percent": {"As 4p": 44, "Se 4p": 40, "As 4s": 7, "the rest": 9}, "shares_of_the_highest_filled_state_percent": {"Se 4p": 79, "As 4p": 14, "As 4s": 5, "the rest": 1}, "shares_of_the_lowest_empty_state_percent": {"As 4p": 45, "Se 4p": 37, "As 4s": 7, "the rest": 10}}, "structure": {"cell": {"a": 6.063, "b": 9.103, "c": 10.547, "alpha": 102.12, "beta": 102.63, "gamma": 89.73}, "sites": [["As", "2i", 0.0573, 0.1292, 0.1643], ["As", "2i", 0.1786, 0.8173, 0.3373], ["As", "2i", 0.3925, 0.6878, 0.6667], ["As", "2i", 0.3942, 0.3701, 0.8275], ["Se", "2i", 0.0545, 0.2848, 0.8804], ["Se", "2i", 0.0854, 0.0779, 0.3829], ["Se", "2i", 0.2316, 0.3792, 0.2438], ["Se", "2i", 0.2604, 0.4275, 0.6104], ["Se", "2i", 0.3219, 0.7824, 0.8853], ["Se", "2i", 0.4955, 0.881, 0.2551]], "relaxed_in": "r²SCAN+rVV10", "starting_structure": "a guess, made by putting other elements into another crystal's structure, and relaxing or resizing it with learned potentials"}, "ground_state": {"method": "r²SCAN+rVV10", "program": "our DFT code", "energy_above_hull_meV_per_atom": 21, "magnetic_order": "none"}, "notes_on_the_results": {"notes": ["Part of As 4p lies far down, among the s bands, which pull its lower mark down to −10.9 eV, and can pull its centre too, which comes out at −4.03 eV, so neither is given as a value.", "The remaining notes are on the crystal's structure and ground state.", "The crystal lies 21 meV per atom above another structure of this formula, a measured one (COD 9011471) in space group P2_1/c."]}, "run_times": {"this_property": ["Our DFT code, r²SCAN+rVV10 single point with density of states (20 atoms, 45 k-points, 420-point k-mesh for the density of states): 2.0 min on 16 vCPUs (AMD EPYC)."]}}